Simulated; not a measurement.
{"material": "amorphous Sn₇₆Zn₁₄In₁₀ oxide", "family": "amorphous oxide semiconductors", "design": {"base": "Sn", "second": "In", "second_percent": 10, "third": "Zn", "third_percent": 14, "fourth": null, "fourth_percent": 0}, "nominal_atomic_percent": {"In": 3.56, "O": 64.41, "Sn": 27.05, "Zn": 4.98}, "method": "One cell of this glass, which learned potentials quenched from the melt and DFT then relaxed. One cell's values scatter about the glass's. Springs kept the hot anions from pairing. So fast a quench leaves more disorder than a real glass has, and the composition may really crystallise or unmix. VASP then calculated the cells in r²SCAN+rVV10 at one k-point, without spin. A cell counts as relaxed if no force is over 0.15 eV/Å. A learned potential proposes how the ions follow a strain or a field, and directions in which it slides are pinned. That can leave one cell's modulus a fifth too high. The moduli are Voigt's averages, an upper bound. Neighbours are counted within 1.32 times the cation's usual distance to its three nearest anions, and their means are over the cations. The mean bond length averages each kind of bond's median. The formation energy is from the elements' crystals and molecules, whose runs had their own cutoff and k-meshes, with no correction. The electrons' responses are plain r²SCAN's. The spectrum is of independent electrons on a finer mesh, with the empty bands raised by HSE06's shift. Tauc's line is fitted where α is 30,000 to 200,000 per cm, and no gap is given where it ends well below the cells' lowest transitions. The index is at 633 nm, from ε∞ in a finite field, with that spectrum's dispersion.", "check_against_measurements": {"summary": "Against measurements on dense films and bulk glasses of oxides and oxynitrides, this method's mean error, and its root-mean-square error in a change, were: density 1% low and 5% (45 cases); Young's modulus 18% low and 21% (29 cases); index 1% high and 3% (34 cases); dielectric constant κ 3% low and 37% (76 cases); Tauc gap 13% low and 23% (31 cases, and 1 with no value). Over amorphous materials of all sorts, they were 1% high and 2% for 50 bond lengths, and 1% high and 13% for 53 coordination numbers. No formation energy or thermal conductivity was compared.", "properties": {"density": {"bar": "met", "least_change_taken_as_resolved": "12%"}, "Young's modulus": {"bar": "missed, with an error in a change of 21% (23% among films), against a bar of 11% and 64% for predicting no change", "least_change_taken_as_resolved": "26%"}, "refractive index": {"bar": "missed, with an error in a change of 4.1% among films, against a bar of 3.5% and 19% for predicting no change", "least_change_taken_as_resolved": "7%"}, "dielectric constant κ": {"bar": "missed, with an error in a change of 37% (45% among films), against a bar of 15% and 90% for predicting no change", "least_change_taken_as_resolved": "57%"}, "mean bond length": {"bar": "missed, with an error in a change of 2.7% among films, against a bar of 2% and 22% for predicting no change", "least_change_taken_as_resolved": "4%"}, "mean coordination number": {"bar": "missed, with an error in a change of 13% (15% among films), against a bar of 10% and 69% for predicting no change", "least_change_taken_as_resolved": "17%"}}}, "atoms_in_the_cell": {"In": 4, "O": 65, "Sn": 27, "Zn": 5}, "density_g_per_cm3": 6.591, "youngs_modulus_gpa": 130.093, "mean_coordination": 5.694, "mean_bond_length_angstrom": 2.068, "formation_energy_ev_per_atom": -1.744, "bulk_modulus_gpa": 122.403, "shear_modulus_gpa": 49.171, "failures": [], "structure_from_the_learned_potential": {"cubic_cell_side_angstrom": 10.84, "positions_angstrom": {"In": [[5.401, 6.147, 5.781], [1.813, 0.775, 3.478], [3.104, 8.33, 8.982], [8.499, 2.845, 5.202]], "O": [[7.882, 4.762, 6.255], [9.841, 9.356, 1.491], [5.799, 7.515, 7.402], [0.677, 0.113, 5.073], [6.685, 7.746, 4.804], [7.602, 5.613, 9.217], [9.523, 1.09, 7.394], [7.38, 0.159, 10.131], [2.369, 8.144, 7.041], [0.018, 6.57, 1.795], [0.007, 9.329, 6.976], [4.115, 3.667, 2.365], [8.144, 9.85, 6.723], [6.33, 3.732, 1.097], [5.247, 3.918, 8.046], [7.252, 9.984, 2.493], [1.35, 7.797, 4.387], [8.952, 4.344, 0.867], [4.927, 8.698, 9.853], [8.472, 7.084, 2.854], [1.322, 0.963, 7.526], [2.681, 5.769, 1.535], [9.511, 9.22, 4.192], [1.74, 8.407, 10.63], [5.572, 1.041, 1.095], [0.463, 4.602, 10.643], [3.296, 10.257, 7.943], [2.334, 5.065, 4.54], [1.547, 9.281, 2.335], [7.591, 2.546, 9.3], [5.733, 10.494, 4.97], [8.708, 1.702, 1.455], [3.041, 10.18, 4.748], [8.921, 0.973, 4.401], [7.11, 7.862, 0.558], [5.701, 5.958, 2.429], [6.107, 1.891, 3.804], [10.362, 6.942, 9.756], [10.48, 2.001, 9.936], [3.726, 3.707, 10.551], [5.008, 5.964, 10.019], [0.006, 3.817, 2.678], [7.163, 2.184, 6.731], [2.223, 0.469, 10.559], [7.928, 8.538, 9.024], [2.507, 6.285, 9.37], [2.285, 2.594, 4.178], [1.871, 2.69, 1.366], [9.13, 7.113, 6.891], [9.591, 4.147, 8.292], [0.829, 5.8, 7.093], [3.889, 1.965, 6.47], [3.892, 7.323, 4.873], [9.982, 5.987, 4.52], [4.849, 8.933, 2.579], [3.605, 5.46, 6.849], [5.309, 4.283, 4.965], [5.955, 10.684, 7.737], [3.551, 0.567, 2.352], [10.392, 3.289, 6.064], [8.005, 4.018, 3.549], [10.172, 9.787, 9.785], [4.517, 1.383, 9.677], [2.137, 3.242, 8.359], [0.172, 0.775, 1.961]], "Sn": [[1.303, 6.425, 0.134], [10.743, 8.143, 3.0], [7.157, 3.995, 7.964], [5.47, 0.127, 2.968], [6.27, 9.189, 6.348], [6.015, 3.818, 3.166], [9.806, 8.326, 8.36], [0.108, 2.51, 8.019], [2.164, 6.538, 5.855], [10.707, 2.76, 0.897], [3.566, 4.704, 8.75], [7.728, 0.717, 8.171], [9.385, 5.244, 2.686], [4.597, 5.078, 0.914], [0.772, 10.115, 0.378], [2.101, 4.088, 2.86], [1.914, 10.042, 6.46], [9.931, 5.268, 6.45], [3.104, 8.586, 3.565], [6.401, 7.329, 9.523], [6.615, 7.819, 2.512], [9.446, 5.194, 9.987], [3.153, 1.427, 8.224], [9.749, 10.58, 5.803], [3.553, 1.775, 0.648], [9.079, 0.074, 2.619], [7.113, 2.042, 0.325]], "Zn": [[5.386, 10.5, 9.684], [8.626, 7.46, 4.992], [5.555, 1.468, 5.777], [3.391, 3.588, 5.521], [8.388, 9.33, 10.816]]}}, "structure_relaxed_by_dft": {"cubic_cell_side_angstrom": 10.822, "positions_angstrom": {"In": [[5.408, 6.132, 5.763], [1.812, 0.769, 3.47], [3.108, 8.316, 8.97], [8.464, 2.843, 5.174]], "O": [[7.851, 4.767, 6.24], [9.823, 9.335, 1.476], [5.777, 7.501, 7.394], [0.679, 0.126, 5.067], [6.677, 7.736, 4.79], [7.582, 5.6, 9.197], [9.51, 1.076, 7.395], [7.385, 0.162, 10.13], [2.349, 8.126, 7.037], [0.035, 6.551, 1.797], [0.005, 9.304, 6.951], [4.102, 3.647, 2.348], [8.118, 9.83, 6.691], [6.312, 3.739, 1.084], [5.231, 3.884, 8.031], [7.243, 9.968, 2.491], [1.337, 7.786, 4.383], [8.92, 4.341, 0.862], [4.922, 8.68, 9.857], [8.475, 7.083, 2.835], [1.314, 0.936, 7.535], [2.684, 5.776, 1.532], [9.501, 9.217, 4.177], [1.735, 8.399, 10.609], [5.574, 1.049, 1.103], [0.457, 4.589, 10.626], [3.311, 10.227, 7.921], [2.322, 5.078, 4.518], [1.546, 9.271, 2.324], [7.578, 2.545, 9.282], [5.71, 10.484, 4.962], [8.699, 1.708, 1.461], [3.039, 10.146, 4.738], [8.906, 0.977, 4.387], [7.103, 7.836, 0.559], [5.677, 5.957, 2.434], [6.111, 1.894, 3.794], [10.335, 6.934, 9.749], [10.464, 1.985, 9.921], [3.713, 3.708, 10.534], [4.998, 5.952, 9.992], [0.002, 3.81, 2.674], [7.156, 2.173, 6.718], [2.235, 0.478, 10.529], [7.912, 8.534, 8.999], [2.497, 6.275, 9.349], [2.28, 2.586, 4.183], [1.866, 2.682, 1.362], [9.123, 7.091, 6.888], [9.576, 4.131, 8.279], [0.831, 5.771, 7.09], [3.864, 1.948, 6.461], [3.896, 7.316, 4.871], [9.967, 5.968, 4.514], [4.843, 8.917, 2.572], [3.606, 5.443, 6.829], [5.293, 4.266, 4.957], [5.939, 10.662, 7.741], [3.55, 0.571, 2.343], [10.362, 3.271, 6.047], [7.98, 4.028, 3.529], [10.171, 9.787, 9.75], [4.528, 1.389, 9.67], [2.127, 3.227, 8.355], [0.173, 0.773, 1.95]], "Sn": [[1.299, 6.415, 0.129], [10.722, 8.13, 2.989], [7.138, 3.983, 7.946], [5.462, 0.127, 2.964], [6.237, 9.176, 6.339], [5.994, 3.816, 3.156], [9.795, 8.316, 8.346], [0.111, 2.497, 8.002], [2.158, 6.526, 5.85], [10.688, 2.751, 0.896], [3.557, 4.695, 8.728], [7.712, 0.706, 8.16], [9.371, 5.238, 2.677], [4.586, 5.08, 0.909], [0.777, 10.112, 0.364], [2.096, 4.076, 2.86], [1.91, 10.022, 6.448], [9.914, 5.251, 6.435], [3.097, 8.555, 3.547], [6.393, 7.318, 9.508], [6.611, 7.81, 2.511], [9.425, 5.182, 9.966], [3.151, 1.409, 8.226], [9.731, 10.568, 5.791], [3.558, 1.787, 0.651], [9.067, 0.071, 2.613], [7.11, 2.053, 0.326]], "Zn": [[5.392, 10.48, 9.714], [8.615, 7.454, 4.997], [5.537, 1.482, 5.766], [3.376, 3.586, 5.526], [8.381, 9.31, 10.802]]}}, "run_times": ["melt and quench on the learned potential PET-MAD-S 1.6 (with VASP's single points, to correct its pressure), 6 runs (99 to 101 atoms): 2,081 to 4,658 s each on 16 vCPUs (AMD EPYC, Intel Xeon).", "r²SCAN+rVV10 relaxation in VASP, 6 runs (99 to 101 atoms): 659 to 2,863 s each on 16 vCPUs (AMD EPYC, Intel Xeon).", "r²SCAN response to a field in VASP, 4 runs (99 to 101 atoms): 1,680 to 4,894 s each on 16 vCPUs (AMD EPYC, Intel Xeon).", "r²SCAN+rVV10 force constants in VASP, 4 runs (99 to 101 atoms): 1,662 to 2,241 s each on 16 vCPUs (AMD EPYC, Intel Xeon).", "r²SCAN+rVV10 elastic constants in VASP, 6 runs (99 to 101 atoms): 2,196 to 3,398 s each on 16 vCPUs (AMD EPYC, Intel Xeon).", "HSE06 levels in VASP, 4 runs (99 to 101 atoms): 233 to 382 s each on 16 vCPUs (AMD EPYC, Intel Xeon).", "r²SCAN optical spectrum in VASP, 4 runs (99 to 101 atoms): 1,240 to 1,688 s each on 16 vCPUs (AMD EPYC, Intel Xeon)."]}